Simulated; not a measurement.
{"formula": "NiPt5Ag2", "space_group": "I4/mmm", "property": "magnetocrystalline anisotropy and orbital moments", "method": {"name": "r²SCAN with spin–orbit coupling, in the projected form, by second variation, summed by tetrahedra", "program": "dft", "known_error": "On 20 ferromagnetic metals in our tests, given their measured structures and orders, it had the measured easy direction for 16 and the anisotropy constant within a factor of two for 10, but another order can reverse its sign. r²SCAN has no unique form for spins that can tilt. On 60 random magnets with small cells, in the DFT code but with smearing, older PAW data and coarser k-meshes, the spin–orbit part in its multicollinear form, which we trust less, differed from the projected form's by a median of 21%, and had the other sign for 6. In the projected form, second variation came within 10% of self-consistent runs for 56 of the 58 of those that had both."}, "notes": ["With so heavy an element, second variation can be a third off a self-consistent result.", "The anisotropy is for 0 K, and includes the dipolar energy. We haven't tested the orbital moments against measurements.", "An element's sites are numbered as they come in the structure.", "The remaining notes are on the crystal's structure and ground state.", "r²SCAN can give a metal moments that are too large, or that the real one lacks, and can choose the wrong order."], "structure": {"cell": {"a": 3.901, "c": 16.03}, "sites": [["Ni", "2a", 0, 0, 0], ["Pt", "2b", 0, 0, 0.5], ["Pt", "8g", 0, 0.5, 0.1164], ["Ag", "4e", 0, 0, 0.2502]], "relaxed_in": "r²SCAN", "starting_structure": "a calculated one from the Alexandria database"}, "values": {"anisotropy_constant_MJ_per_m3": -2.53, "anisotropy_energy_meV_per_magnetic_atom": -1.9, "easy_plane_at_right_angles_to": "c", "direction_is_clear_of_the_k_point_error": true, "spin_magnetisation_T": 0.17, "orbital_moments_μB": {"spins along c": {"Ni": 0.034, "Pt1": 0.068, "Pt2": 0.05}, "spins along a": {"Ni": 0.027, "Pt1": 0.051, "Pt2": 0.06}}}, "ground_state": {"method": "r²SCAN", "program": "dft", "energy_above_hull_meV_per_atom": 57, "magnetic_order": "ferromagnetic"}, "notes_on_the_results": {"notes": ["Spin–orbit coupling is added to the collinear state by second variation. In r²SCAN the spin moments within atomic spheres are Ni 1.07, Pt1 0.22, Pt2 0.17 μB.", "The spins lie in the plane at right angles to c. Along c they cost 1.93 meV per magnetic atom more, so K = −2.53 MJ/m³, to within about 0.15 from the k-points and how they are summed.", "In meV per magnetic atom, the energy along a less that along c is made of −1.69 from spin–orbit coupling in second variation with smearing, −0.23 from removing the smearing and −0.01 from the dipolar fields between the atoms (without a sample's shape). Half the change in each element's spin–orbit energy is Ni +0.26, Pt −1.50, Ag +0.07. That splits what two elements cause together equally between them, and would add up to the first part if second order were exact.", "Orbital moments are means over a site's atoms, projected on orthogonalised (Löwdin) atomic orbitals, in second variation, and positive where parallel to the atom's spin.", "The anisotropy field 2|K|/M would be 36.5 T, but no field, magnetic hardness or energy product is given as a value where μ₀M is under 0.2 T.", "The dipolar part is summed over the spin density of the run without spin–orbit coupling. It leaves out each atom's field on itself, taking an atom to be all the points that lie nearest to it.", "In its projected form, r²SCAN sees the spin density only along the direction that is being tested, so a tilt of the spins away from that direction has no exchange field.", "By the DFT code's own check, the state without spin–orbit coupling may be unstable. No lower one was sought, and it could have another anisotropy.", "The finest k-mesh has 13,824 points. The directions' energies are summed on it by tetrahedra, which have no smearing but converge more slowly with the k-mesh. The density, the spin and orbital moments and the elements' shares have a Gaussian smearing of 0.1 eV. The PAW data and the cutoff, of 627 eV, are the defaults of the DFT code."]}, "run_times": {"this_property": ["r²SCAN single point (8 atoms, 512 k-points, spin-polarised): 29 s on 4 vCPUs (Intel Xeon).", "NumPy and SciPy, dipolar sum over the spin density: 5 s on 4 vCPUs (Intel Xeon).", "r²SCAN single point with force-theorem magnetic anisotropy, continued from the converged state, 3 runs (8 atoms, 512 k-points, spin-polarised): from 95 s to 9.5 min (13,824-point k-mesh for the non-self-consistent bands) on 4 vCPUs (Intel Xeon), summing to 15 min.", "Together these used 63 vCPU-minutes."]}}